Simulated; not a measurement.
{"formula": "NaBS2O8", "space_group": "P2/c", "property": "point defect", "of": {"defect": "Cl on O's site", "site": ["O", "4g", 0.1628, 0.1535, 0.9927]}, "method": {"name": "r²SCAN supercell at one k-point, searched from several starting structures in PBEsol, relaxed in VASP, given its energies by single points in our DFT code, corrected for its size, and set against HSE06's band edges", "program": "VASP 6.6.1 for the supercells' structures, with our DFT code for their energies, our DFT code for the band edges and the permittivity, and pydefect 0.10.1 for the correction", "known_error": "Twenty donors' levels were 0.15 eV from measured ones on average, but the seven deeper than 0.1 eV were 0.4 off and the worst 1.4; formation energies were 0.5 eV off for Schottky and Frenkel pairs, nearly all in halides, and a like calculation of neutral oxygen vacancies was 0.8 eV off. All those tests but the oxygen vacancies' had VASP's energies for the supercells, and not our DFT code's. The cells weren't relaxed again in our DFT code, which would usually change the energies only slightly. A capture's relaxation and emission peak are more sensitive to that."}, "notes": ["The remaining notes are on the crystal's structure and ground state.", "The gap in r²SCAN is typically 20 to 30% too narrow, by our tests."], "caution": "Some of these results are doubtful; see the notes after them.", "structure": {"cell": {"a": 5.513, "b": 7.535, "c": 7.77, "beta": 108.78}, "sites": [["Na", "2e", 0, 0.066, 0.25], ["B", "2f", 0.5, 0.5457, 0.25], ["S", "4g", 0.3685, 0.2746, 0.0051], ["O", "4g", 0.1628, 0.1535, 0.9927], ["O", "4g", 0.3224, 0.4422, 0.1038], ["O", "4g", 0.3257, 0.3406, 0.8111], ["O", "4g", 0.3747, 0.2121, 0.4131]], "relaxed_in": "r²SCAN", "starting_structure": "a calculated one from the Materials Project"}, "values": {"host_band_gap_eV": 8.24, "stable_charges": [1, -1], "further_charges_may_be_stable": true, "transition_levels": [{"charges": "+1/-1", "above_valence_band_eV": 3.77, "below_conduction_band_eV": 4.48}], "formation_energy_with_fermi_level_at_valence_band_top_eV": {"+1": -0.73, "0": 3.07, "-1": 6.8}, "formation_energy_with_fermi_level_in_mid_gap_eV": 2.67, "growth_for_these_energies": {"favours_the_defect": "most", "chemical_potentials_from_elements_at_0_K_eV": {"Cl": -1.2, "O": -1.73}, "in_equilibrium_with": ["Cl₂ gas at 1000 K and 1 bar", "elemental S", "solid Na₂S₂O₇ from the Materials Project", "solid B₂O₃ from the Materials Project"]}, "capture_of_a_carrier": {"charge_before": 1, "captures": "electron", "zero_phonon_line_eV": 4.44, "relaxation_energy_eV": 2.97, "mean_phonon_energy_meV": 64, "huang_rhys_factor": 46.3, "classical_barrier_to_nonradiative_capture_eV": 0.18, "emission_peak_if_radiative_eV": 1.47, "emission_width_at_300_K_eV": 1.12}}, "ground_state": {"method": "r²SCAN", "program": "our DFT code", "energy_above_hull_meV_per_atom": 0, "magnetic_order": "none"}, "notes_on_the_results": {"notes": ["Charges from +1 to −1 were calculated, in a supercell of 96 atoms whose images lie 11.0 Å apart. There, at one mean-value k-point, away from Γ, VASP relaxed 13 defect structures with PBEsol, and then, with r²SCAN, the best at each charge that the defect held. A relaxation stops, often at its first step in the second functional, once it is predicted to gain under 4 meV more in the first or 8 meV in the second, and that gain is counted. One that runs out of steps may have up to 50 meV left. The size correction (after Kumagai and Oba) uses a static permittivity of 3.4 to 5.9 by axis. Of three sites it is on the one that is lowest at a charge of +1, by 0.40 and 0.52 eV in PBEsol. Its other charges were started only there, and on another site its levels may differ. Of the four sites that O has, only three were calculated.", "Aligned by the mean electrostatic potential, HSE06's valence-band top lies 0.87 eV below r²SCAN's, and its conduction-band bottom 0.36 eV above r²SCAN's, whose gap is 7.01 eV with the supercell's settings. Unless it is said below, a deep level stays put while those edges move, so its depth changes by that edge's shift.", "The formation energies and levels are from single points in our DFT code with r²SCAN, at the same k-point, on the structures that VASP relaxed: the perfect cell's and the defect's at charges of +1, 0 and −1. The elements' energies are our DFT code's too, as the chemical potentials are. The structures, the spins, the orbitals that decide which states count and the relaxation that follows a capture are VASP's. So are r²SCAN's own gap and band edges above, and the energy by which the perfect crystal traps a carrier, which therefore compares only roughly with the energies here.", "The level (+1/−1) takes more than one electron at once, but there the charge 0 lies 0.04 eV higher, so near that a negative U isn't shown.", "At a charge of +1, it has 1 S at 1.95 Å and 2 Na at 2.84 to 2.87 Å, where O had 1 S at 1.43 Å and 2 Na at 2.45 to 2.53 Å, and lies 0.4 Å off the site. At a charge of −1, it has 2 Na at 2.57 to 2.74 Å, 5 O at 2.89 to 2.99 Å and 2 S at 2.91 to 3.07 Å, where O had 1 S at 1.43 Å, 2 O at 2.46 to 3.13 Å and 1 Na at 2.53 Å, and lies 2.2 Å off the site.", "At a charge of +1 the defect can capture an electron from the conduction-band bottom, which frees 4.44 eV. The atoms then move, and give 2.97 eV to phonons, so the emission peaks at 1.47 eV. Of that relaxation, 0.41 eV is the correction for the cell's size, mostly for the ions' polarisation beyond it. The motion and its forces are only those within the cell. By the forces that set off that motion, the phonons' mean energy is 64 meV, and so the Huang–Rhys factor is 46. That makes the band 1.03 eV wide at half its height in the cold, and 1.12 eV at 300 K. The two states' parabolas cross 0.18 eV up, which is the classical barrier to capture without light. Any error in HSE06's gap passes into these energies. This capture is at the level (+1/0), 3.81 eV above the valence-band top and 4.44 eV below the conduction-band bottom. That isn't among the levels above, since the state at a charge of 0 misses being stable by 0.04 eV where it comes nearest. In that state, with one unpaired electron and 91% of the atoms' spin on one Cl, one S and one O, it has 1 S at 2.40 Å, 2 Na at 2.66 Å and 5 O at 2.73 to 2.87 Å, where O had 1 S at 1.43 Å, 2 O at 2.37 to 2.40 Å and 2 Na at 2.45 to 2.53 Å, and lies 0.7 Å off the site. Stiff modes rule the phonons' mean energy, so the Huang–Rhys factor is a lower bound. The electron is taken from its band's edge, though by this method it first traps itself in this crystal, by 2.86 eV, which would lower the zero-phonon line by as much. In our tests in GaN, this method's emission peaks were 0.15 to 0.9 eV too low.", "Cl₂ and O₂ are taken as no richer than at 1000 K and 1 bar, and all else is at 0 K. With the Fermi level less than 0.73 eV above the valence-band top, or less than 1.45 eV below the conduction-band bottom, its energy is below zero, so it would form until it had pushed the Fermi level back. The supercell's shape and volume were held, and the strain around this Cl reaches its images, so the formation energies may be too high or too low.", "At a charge of −1 it has moved so far that it is really an interstitial beside a vacancy. Only the nearest neighbours are listed, so longer bonds may be left out. HSE06 often makes so wide a gap too narrow, by a few tenths of an eV or, in the widest, by over 2 eV, so levels may lie further from one edge or both than is given, and one just inside the true gap may be missed. The edges' error also passes into the formation energies of charged states, and of those with a shallow or localised carrier."]}, "run_times": {"this_property": ["Our DFT code, r²SCAN single point (24 atoms, 36 k-points): 21 s on 4 vCPUs (Intel Xeon).", "Our DFT code, HSE06 single point (24 atoms, 20 k-points): 26 s on 16 vCPUs (AMD EPYC).", "Our DFT code, r²SCAN single point with band energies (24 atoms, 72 k-points, bands at 4 k-points): 4 s on 16 vCPUs (AMD EPYC).", "Our DFT code, r²SCAN DFPT Γ-point phonons, permittivity and Born charges with their ground state (24 atoms, 36 k-points, further k-points of its own for the field's response): 44 s on 16 vCPUs (AMD EPYC).", "pydefect, finite-size charge corrections, 15 runs: 2 to 4 s each on 4 vCPUs, summing to 41 s.", "Our DFT code, r²SCAN single point, 4 runs (96 atoms, 1 k-point): from 21 s to 84 s (spin-polarised) on 4 vCPUs (Intel Xeon), summing to 2.8 min.", "Its runs, timed or not, include those on the perfect crystal, and any on an element, but not those behind its hull of competing phases."]}}